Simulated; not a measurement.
{"formula": "Ba2NiAs2", "space_group": "C2/m", "property": "Bader charges", "method": {"name": "r²SCAN+rVV10, with Bader's analysis of the density", "program": "our DFT code", "known_error": "In our tests on over 100 crystals, our DFT code's and VASP's mean charges of an element differed by 0.01 e in the median, and by about 0.3 e at most, in perchlorates, where our DFT code's match a calculation with all the electrons."}, "notes": ["Sites are numbered by element in the order of the structure's list, and are given only where an element's atoms differ by 0.05 e or more.", "A Bader charge is not an oxidation state: in a salt it's usually smaller, and in an alloy it also counts how the atoms share the space.", "Our own script averages the atoms' charges, and gives any maximum of the density on a bond between two like atoms of a non-metal or metalloid to those atoms.", "Electrons between the atoms, as in an electride, count as an atom's unless the density has a maximum there."], "structure": {"cell": {"a": 11.971, "b": 4.167, "c": 11.41, "beta": 107.35}, "sites": [["Ba", "4i", 0.087, 0, 0.4022], ["Ba", "4i", 0.3075, 0, 0.8662], ["Ni", "4i", 0.4282, 0, 0.1795], ["As", "4i", 0.0401, 0, 0.9018], ["As", "4i", 0.3523, 0, 0.3441]], "relaxed_in": "r²SCAN+rVV10", "starting_structure": "a calculated one from the Alexandria database"}, "values": {"mean_charges_e": {"Ba": 1.25, "Ni": -0.22, "As": -1.14}, "charges_of_unlike_sites_e": {"As1": -0.88, "As2": -1.4}, "mean_basin_volumes_Å3": {"Ba": 27.7, "Ni": 18.0, "As": 31.2}}, "ground_state": {"method": "r²SCAN+rVV10", "program": "our DFT code", "energy_above_hull_meV_per_atom": 85, "magnetic_order": "none"}, "run_times": {"this_property": ["Our DFT code, r²SCAN+rVV10 single point with Bader charges (10 atoms, 400 k-points, spin-polarised): 2.0 min on 16 vCPUs (AMD EPYC)."]}}